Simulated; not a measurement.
{"material": "amorphous Ga₀.₈Ba₀.₂O₁.₄ on 4H-SiC", "family": "amorphous insulators on GaN and silicon carbide", "design": {"channel": "4H-SiC", "host": "Ga", "guest": "Ba", "share": 0.2, "nitrogen": 0}, "what": "one periodic stack of amorphous Ga₀.₈Ba₀.₂O₁.₄ and 4H-SiC(0001), with two interfaces", "formula": "Ba9Ga36C120H24O75Si120", "method": "Quenched from the melt with the learned potential PET-MAD, and partly relaxed in r²SCAN with the channel's inner planes held. The barriers use this stack's line-up, HSE06 edges for the channel, and dielectric-dependent PBE0 edges for the vibrating glass. The channel is two mirrored halves, whose backs are capped with hydrogen and face each other across a gap.", "check_against_measurements": {"summary": "Barriers for holes were compared with 18 photoemission values from three groups, mostly of simple oxides on GaN. A change of insulator within one group's values was 0.63 eV off, against 1.03 eV for predicting no change, but among the metal oxides alone it was hardly better than predicting no change. Barriers for electrons failed the same check (1.6 eV off, no better than no change), and oxynitrides, the interface's own dipole and the other properties are unchecked.", "properties": {"barrier for holes": {"bar": "missed, with an error in a change of 0.63 eV, where 0.5 was allowed and predicting no change gives 1.03", "least_change_taken_as_resolved": "0.65 eV"}}, "failed": {"barrier for electrons": "an error in a change of 1.63 eV, against a bar of 0.50 and 1.60 for predicting no change"}}, "known_limit": "Against 12 measured cases on GaN and SiC, ten of this method's conduction edges were within about 0.8 eV, as often high as low. MgO's was about 3 eV too low, and that of an oxide of Al and Ti 1.5 eV too high. So a change in the barrier for electrons between insulators was no better than predicting none.", "caveats": ["By our own rule, a cell is partly crystallised if its cations' strongest Bragg peak is over half a perfect crystal's. Glassy ones have 0.15 to 0.4 of it, and some lie between.", "The hybrid's gaps of these glasses can miss those of real films by about 2 eV either way. Silica's is 9.9 eV against a measured 8.9 (Afanas'ev and Stesmans, 2000), and MgO's barriers on GaN are 2.3 eV for holes and 0.1 for electrons, against a measured 1.2 and 2.8 (Supardan and colleagues, 2019)."], "quench_ps": 14.4, "partly_crystallised": false, "strongest_bragg_peak_of_the_cations": 0.291, "barriers_ev": {"electrons": -0.293, "holes": 2.436}, "r2scan_gap_at_one_k_point_ev": 1.663, "largest_force_left_ev_angstrom": 0.062, "structure_from_learned_potential": {"lattice_angstrom": [[9.228, 5.328, 0.0], [-9.228, 5.328, 0.0], [0.0, 0.0, 46.794]], "sites_fractional": [["Si", 0.9995, 0.5021, 0.5858], ["Si", 0.1623, 0.8296, 0.5865], ["Si", 0.9955, 0.9993, 0.5849], ["Si", 0.1677, 0.3366, 0.5837], ["Si", 0.3335, 0.6673, 0.585], ["Si", 0.3316, 0.1648, 0.5847], ["Si", 0.5008, 0.5024, 0.5855], ["Si", 0.6655, 0.8302, 0.5859], ["Si", 0.5011, 0.0002, 0.5867], ["Si", 0.6673, 0.3363, 0.5857], ["Si", 0.8333, 0.671, 0.5872], ["Si", 0.8329, 0.1706, 0.5865], ["C", 0.1663, 0.6656, 0.5723], ["C", 0.3324, 0.9976, 0.5729], ["C", 0.1648, 0.1672, 0.5716], ["C", 0.334, 0.5019, 0.5717], ["C", 0.4996, 0.8334, 0.5725], ["C", 0.4993, 0.3339, 0.5726], ["C", 0.6668, 0.6663, 0.5718], ["C", 0.8298, 0.0014, 0.5727], ["C", 0.6659, 0.168, 0.5726], ["C", 0.8342, 0.5035, 0.5727], ["C", 0.999, 0.8347, 0.5723], ["C", 0.9996, 0.3353, 0.5722], ["Si", 0.1664, 0.6663, 0.5319], ["Si", 0.3331, 0.9992, 0.5323], ["Si", 0.1662, 0.1665, 0.5315], ["Si", 0.3337, 0.5007, 0.5315], ["Si", 0.4999, 0.8334, 0.5321], ["Si", 0.5002, 0.3336, 0.532], ["Si", 0.667, 0.6666, 0.5319], ["Si", 0.8323, 0.0002, 0.5321], ["Si", 0.6663, 0.1666, 0.5322], ["Si", 0.8335, 0.501, 0.5322], ["Si", 0.9996, 0.8333, 0.5321], ["Si", 0.9995, 0.3336, 0.5318], ["C", 0.1667, 0.5, 0.5185], ["C", 0.3333, 0.8333, 0.5185], ["C", 0.1667, 1.0, 0.5185], ["C", 0.3333, 0.3333, 0.5185], ["C", 0.5, 0.6667, 0.5185], ["C", 0.5, 0.1667, 0.5185], ["C", 0.6667, 0.5, 0.5185], ["C", 0.8333, 0.8333, 0.5185], ["C", 0.6667, 1.0, 0.5185], ["C", 0.8333, 0.3333, 0.5185], ["C", 0.0, 0.6667, 0.5185], ["C", 0.0, 0.1667, 0.5185], ["Si", 0.1667, 0.5, 0.478], ["Si", 0.3333, 0.8333, 0.478], ["Si", 0.1667, 1.0, 0.478], ["Si", 0.3333, 0.3333, 0.478], ["Si", 0.5, 0.6667, 0.478], ["Si", 0.5, 0.1667, 0.478], ["Si", 0.6667, 0.5, 0.478], ["Si", 0.8333, 0.8333, 0.478], ["Si", 0.6667, 1.0, 0.478], ["Si", 0.8333, 0.3333, 0.478], ["Si", 0.0, 0.6667, 0.478], ["Si", 0.0, 0.1667, 0.478], ["C", 0.1667, 0.6667, 0.4645], ["C", 0.3333, 0.0, 0.4645], ["C", 0.1667, 0.1667, 0.4645], ["C", 0.3333, 0.5, 0.4645], ["C", 0.5, 0.8333, 0.4645], ["C", 0.5, 0.3333, 0.4645], ["C", 0.6667, 0.6667, 0.4645], ["C", 0.8333, 0.0, 0.4645], ["C", 0.6667, 0.1667, 0.4645], ["C", 0.8333, 0.5, 0.4645], ["C", 0.0, 0.8333, 0.4645], ["C", 0.0, 0.3333, 0.4645], ["Si", 0.1667, 0.6667, 0.4242], ["Si", 0.3333, 0.0, 0.4242], ["Si", 0.1667, 0.1667, 0.4242], ["Si", 0.3333, 0.5, 0.4242], ["Si", 0.5, 0.8333, 0.4242], ["Si", 0.5, 0.3333, 0.4242], ["Si", 0.6667, 0.6667, 0.4242], ["Si", 0.8333, 0.0, 0.4242], ["Si", 0.6667, 0.1667, 0.4242], ["Si", 0.8333, 0.5, 0.4242], ["Si", 0.0, 0.8333, 0.4242], ["Si", 0.0, 0.3333, 0.4242], ["C", 1.0, 0.5, 0.4109], ["C", 0.1667, 0.8333, 0.4109], ["C", 0.0, 0.0, 0.4109], ["C", 0.1667, 0.3333, 0.4109], ["C", 0.3333, 0.6667, 0.4109], ["C", 0.3333, 0.1667, 0.4109], ["C", 0.5, 0.5, 0.4109], ["C", 0.6667, 0.8333, 0.4109], ["C", 0.5, 1.0, 0.4109], ["C", 0.6667, 0.3333, 0.4109], ["C", 0.8333, 0.6667, 0.4109], ["C", 0.8333, 0.1667, 0.4109], ["Si", 1.0, 0.5, 0.3704], ["Si", 0.1667, 0.8333, 0.3704], ["Si", 0.0, 0.0, 0.3704], ["Si", 0.1667, 0.3333, 0.3704], ["Si", 0.3333, 0.6667, 0.3704], ["Si", 0.3333, 0.1667, 0.3704], ["Si", 0.5, 0.5, 0.3704], ["Si", 0.6667, 0.8333, 0.3704], ["Si", 0.5, 1.0, 0.3704], ["Si", 0.6667, 0.3333, 0.3704], ["Si", 0.8333, 0.6667, 0.3704], ["Si", 0.8333, 0.1667, 0.3704], ["C", 0.1667, 0.6667, 0.3569], ["C", 0.3333, 0.0, 0.3569], ["C", 0.1667, 0.1667, 0.3569], ["C", 0.3333, 0.5, 0.3569], ["C", 0.5, 0.8333, 0.3569], ["C", 0.5, 0.3333, 0.3569], ["C", 0.6667, 0.6667, 0.3569], ["C", 0.8333, 0.0, 0.3569], ["C", 0.6667, 0.1667, 0.3569], ["C", 0.8333, 0.5, 0.3569], ["C", 0.0, 0.8333, 0.3569], ["C", 0.0, 0.3333, 0.3569], ["H", 0.1667, 0.6667, 0.3341], ["H", 0.3333, 0.0, 0.3341], ["H", 0.1667, 0.1667, 0.3341], ["H", 0.3333, 0.5, 0.3341], ["H", 0.5, 0.8333, 0.3341], ["H", 0.5, 0.3333, 0.3341], ["H", 0.6667, 0.6667, 0.3341], ["H", 0.8333, 0.0, 0.3341], ["H", 0.6667, 0.1667, 0.3341], ["H", 0.8333, 0.5, 0.3341], ["H", 0.0, 0.8333, 0.3341], ["H", 0.0, 0.3333, 0.3341], ["Si", 0.0057, 0.5011, 0.998], ["Si", 0.1648, 0.832, 0.9995], ["Si", 0.9986, 0.9985, 0.001], ["Si", 0.1636, 0.3335, 0.9986], ["Si", 0.3346, 0.672, 0.9996], ["Si", 0.3289, 0.1648, 0.9994], ["Si", 0.4979, 0.4996, 0.0075], ["Si", 0.6664, 0.8363, 0.0007], ["Si", 0.4997, 0.0015, 0.001], ["Si", 0.6686, 0.3348, 0.9997], ["Si", 0.836, 0.6667, 0.9993], ["Si", 0.8325, 0.1662, 0.9987], ["C", 0.1676, 0.6677, 0.0135], ["C", 0.3326, 0.0006, 0.0131], ["C", 0.1663, 0.1686, 0.013], ["C", 0.3315, 0.501, 0.0131], ["C", 0.5004, 0.8357, 0.0139], ["C", 0.499, 0.3323, 0.0133], ["C", 0.6671, 0.6671, 0.0129], ["C", 0.8326, 0.001, 0.0138], ["C", 0.6671, 0.1681, 0.0134], ["C", 0.8354, 0.5002, 0.0123], ["C", 0.9987, 0.8318, 0.0142], ["C", 0.9983, 0.3318, 0.0128], ["Si", 0.1665, 0.6669, 0.0535], ["Si", 0.3327, 0.9996, 0.0536], ["Si", 0.1662, 0.1669, 0.0535], ["Si", 0.332, 0.5, 0.0543], ["Si", 0.4998, 0.8344, 0.054], ["Si", 0.4998, 0.3323, 0.0545], ["Si", 0.6677, 0.6676, 0.0544], ["Si", 0.8333, 0.001, 0.0538], ["Si", 0.6675, 0.1672, 0.0537], ["Si", 0.8348, 0.5002, 0.0531], ["Si", 0.0, 0.8327, 0.0539], ["Si", 0.9992, 0.3326, 0.0532], ["C", 0.1667, 0.5, 0.0671], ["C", 0.3333, 0.8333, 0.0671], ["C", 0.1667, 1.0, 0.0671], ["C", 0.3333, 0.3333, 0.0671], ["C", 0.5, 0.6667, 0.0671], ["C", 0.5, 0.1667, 0.0671], ["C", 0.6667, 0.5, 0.0671], ["C", 0.8333, 0.8333, 0.0671], ["C", 0.6667, 1.0, 0.0671], ["C", 0.8333, 0.3333, 0.0671], ["C", 0.0, 0.6667, 0.0671], ["C", 0.0, 0.1667, 0.0671], ["Si", 0.1667, 0.5, 0.1076], ["Si", 0.3333, 0.8333, 0.1076], ["Si", 0.1667, 1.0, 0.1076], ["Si", 0.3333, 0.3333, 0.1076], ["Si", 0.5, 0.6667, 0.1076], ["Si", 0.5, 0.1667, 0.1076], ["Si", 0.6667, 0.5, 0.1076], ["Si", 0.8333, 0.8333, 0.1076], ["Si", 0.6667, 1.0, 0.1076], ["Si", 0.8333, 0.3333, 0.1076], ["Si", 0.0, 0.6667, 0.1076], ["Si", 0.0, 0.1667, 0.1076], ["C", 0.1667, 0.6667, 0.1211], ["C", 0.3333, 0.0, 0.1211], ["C", 0.1667, 0.1667, 0.1211], ["C", 0.3333, 0.5, 0.1211], ["C", 0.5, 0.8333, 0.1211], ["C", 0.5, 0.3333, 0.1211], ["C", 0.6667, 0.6667, 0.1211], ["C", 0.8333, 0.0, 0.1211], ["C", 0.6667, 0.1667, 0.1211], ["C", 0.8333, 0.5, 0.1211], ["C", 0.0, 0.8333, 0.1211], ["C", 0.0, 0.3333, 0.1211], ["Si", 0.1667, 0.6667, 0.1614], ["Si", 0.3333, 0.0, 0.1614], ["Si", 0.1667, 0.1667, 0.1614], ["Si", 0.3333, 0.5, 0.1614], ["Si", 0.5, 0.8333, 0.1614], ["Si", 0.5, 0.3333, 0.1614], ["Si", 0.6667, 0.6667, 0.1614], ["Si", 0.8333, 0.0, 0.1614], ["Si", 0.6667, 0.1667, 0.1614], ["Si", 0.8333, 0.5, 0.1614], ["Si", 0.0, 0.8333, 0.1614], ["Si", 0.0, 0.3333, 0.1614], ["C", 1.0, 0.5, 0.1748], ["C", 0.1667, 0.8333, 0.1748], ["C", 0.0, 0.0, 0.1748], ["C", 0.1667, 0.3333, 0.1748], ["C", 0.3333, 0.6667, 0.1748], ["C", 0.3333, 0.1667, 0.1748], ["C", 0.5, 0.5, 0.1748], ["C", 0.6667, 0.8333, 0.1748], ["C", 0.5, 1.0, 0.1748], ["C", 0.6667, 0.3333, 0.1748], ["C", 0.8333, 0.6667, 0.1748], ["C", 0.8333, 0.1667, 0.1748], ["Si", 1.0, 0.5, 0.2152], ["Si", 0.1667, 0.8333, 0.2152], ["Si", 0.0, 0.0, 0.2152], ["Si", 0.1667, 0.3333, 0.2152], ["Si", 0.3333, 0.6667, 0.2152], ["Si", 0.3333, 0.1667, 0.2152], ["Si", 0.5, 0.5, 0.2152], ["Si", 0.6667, 0.8333, 0.2152], ["Si", 0.5, 1.0, 0.2152], ["Si", 0.6667, 0.3333, 0.2152], ["Si", 0.8333, 0.6667, 0.2152], ["Si", 0.8333, 0.1667, 0.2152], ["C", 0.1667, 0.6667, 0.2287], ["C", 0.3333, 0.0, 0.2287], ["C", 0.1667, 0.1667, 0.2287], ["C", 0.3333, 0.5, 0.2287], ["C", 0.5, 0.8333, 0.2287], ["C", 0.5, 0.3333, 0.2287], ["C", 0.6667, 0.6667, 0.2287], ["C", 0.8333, 0.0, 0.2287], ["C", 0.6667, 0.1667, 0.2287], ["C", 0.8333, 0.5, 0.2287], ["C", 0.0, 0.8333, 0.2287], ["C", 0.0, 0.3333, 0.2287], ["H", 0.1667, 0.6667, 0.2516], ["H", 0.3333, 0.0, 0.2516], ["H", 0.1667, 0.1667, 0.2516], ["H", 0.3333, 0.5, 0.2516], ["H", 0.5, 0.8333, 0.2516], ["H", 0.5, 0.3333, 0.2516], ["H", 0.6667, 0.6667, 0.2516], ["H", 0.8333, 0.0, 0.2516], ["H", 0.6667, 0.1667, 0.2516], ["H", 0.8333, 0.5, 0.2516], ["H", 0.0, 0.8333, 0.2516], ["H", 0.0, 0.3333, 0.2516], ["O", 0.8136, 0.8371, 0.7885], ["Ba", 0.4878, 0.2844, 0.6626], ["O", 0.2884, 0.8352, 0.6658], ["Ba", 0.8448, 0.396, 0.9205], ["O", 0.1083, 0.6404, 0.8521], ["O", 0.1628, 0.5303, 0.6672], ["O", 0.3066, 0.8622, 0.8157], ["O", 0.8064, 0.1049, 0.7173], ["O", 0.2829, 0.0561, 0.7046], ["O", 0.9645, 0.873, 0.9132], ["O", 0.3329, 0.6628, 0.6212], ["O", 0.0235, 0.5004, 0.964], ["O", 0.9781, 0.6905, 0.8052], ["O", 0.5012, 0.5296, 0.8668], ["Ga", 0.887, 0.2672, 0.7972], ["O", 0.7268, 0.5973, 0.8338], ["O", 0.3045, 0.222, 0.8941], ["Ga", 0.191, 0.5331, 0.7065], ["O", 0.4931, 0.5068, 0.6203], ["Ba", 0.5872, 0.9326, 0.7542], ["O", 0.837, 0.6752, 0.9645], ["O", 0.1675, 0.607, 0.78], ["O", 0.9875, 0.2397, 0.7699], ["O", 0.5693, 0.0355, 0.8533], ["O", 0.6591, 0.9347, 0.9109], ["Ga", 0.8182, 0.9649, 0.8182], ["Ga", 0.3137, 0.0071, 0.7899], ["O", 0.529, 0.0128, 0.7029], ["O", 0.9851, 0.0669, 0.8388], ["Ga", 0.3155, 0.2929, 0.7274], ["O", 0.8402, 0.1917, 0.6215], ["O", 0.6627, 0.8397, 0.9661], ["Ba", 0.7932, 0.0118, 0.6636], ["Ga", 0.5523, 0.2994, 0.7637], ["O", 0.6782, 0.2694, 0.7424], ["O", 0.6535, 0.3279, 0.9651], ["Ga", 0.3319, 0.9141, 0.7024], ["O", 0.0324, 0.3614, 0.8231], ["O", 0.508, 0.652, 0.8032], ["Ga", 0.1773, 0.7392, 0.7534], ["O", 0.5469, 0.1723, 0.9124], ["O", 0.6748, 0.3414, 0.6205], ["O", 0.508, 0.3926, 0.7141], ["O", 0.2929, 0.9613, 0.8736], ["Ga", 0.1149, 0.048, 0.6949], ["O", 0.145, 0.8054, 0.6204], ["Ga", 0.5339, 0.6824, 0.8423], ["Ga", 0.0023, 0.8344, 0.9481], ["Ba", 0.2479, 0.407, 0.7891], ["O", 0.6943, 0.6398, 0.6758], ["O", 0.9957, 0.4983, 0.6216], ["Ba", 0.0034, 0.8246, 0.8629], ["O", 0.3126, 0.477, 0.7249], ["O", 0.1819, 0.2074, 0.6705], ["O", 0.8269, 0.6794, 0.6216], ["O", 0.9678, 0.6355, 0.6714], ["O", 0.8719, 0.1853, 0.88], ["O", 0.3626, 0.5062, 0.9218], ["Ga", 0.3751, 0.8794, 0.8526], ["Ga", 0.6122, 0.1869, 0.8274], ["Ga", 0.9835, 0.2376, 0.7313], ["O", 0.1562, 0.8344, 0.9649], ["Ga", 0.5822, 0.6611, 0.6474], ["Ga", 0.4914, 0.1701, 0.9481], ["O", 0.7005, 0.861, 0.8506], ["Ga", 0.5118, 0.5693, 0.7075], ["Ga", 0.8815, 0.7342, 0.6589], ["O", 0.999, 0.9917, 0.9667], ["O", 0.114, 0.1674, 0.7252], ["O", 0.1756, 0.3364, 0.6196], ["O", 0.6048, 0.6935, 0.739], ["O", 0.7749, 0.3481, 0.8105], ["Ga", 0.0139, 0.2416, 0.8523], ["Ga", 0.6451, 0.4745, 0.8637], ["O", 0.8189, 0.1529, 0.9632], ["Ga", 0.2154, 0.5238, 0.9427], ["Ba", 0.6506, 0.6778, 0.9224], ["Ga", 0.9925, 0.8436, 0.7807], ["O", 0.6635, 0.8207, 0.6205], ["O", 0.1681, 0.3465, 0.9641], ["Ga", 0.6382, 0.6596, 0.776], ["O", 0.2481, 0.7218, 0.7187], ["O", 0.4183, 0.5081, 0.6704], ["Ga", 0.1572, 0.158, 0.6341], ["O", 0.1438, 0.0005, 0.7959], ["O", 0.0111, 0.415, 0.7206], ["Ga", 0.2791, 0.489, 0.6452], ["O", 0.5087, 0.0113, 0.965], ["O", 0.5006, 0.1599, 0.7953], ["O", 0.3697, 0.2714, 0.7637], ["O", 0.9539, 0.9048, 0.6791], ["Ga", 0.3436, 0.4058, 0.8897], ["O", 0.3355, 0.9234, 0.7575], ["O", 0.5391, 0.7893, 0.6684], ["Ga", 0.4206, 0.1491, 0.8834], ["Ga", 0.1412, 0.6722, 0.814], ["Ga", 0.7035, 0.0111, 0.8752], ["Ga", 0.4378, 0.843, 0.6456], ["Ga", 0.8292, 0.3447, 0.6395], ["O", 0.7405, 0.0778, 0.8056], ["Ga", 0.1212, 0.6723, 0.6491], ["O", 0.6787, 0.5051, 0.7748], ["O", 0.0158, 0.7613, 0.7483], ["O", 0.7536, 0.2985, 0.6757], ["Ga", 0.7961, 0.53, 0.8066], ["Ga", 0.6923, 0.1863, 0.7085], ["O", 0.509, 0.9975, 0.6215], ["Ba", 0.8314, 0.5404, 0.7178], ["O", 0.3187, 0.1618, 0.6194], ["O", 0.1275, 0.5469, 0.9105], ["O", 0.7583, 0.5432, 0.8942], ["O", 0.5507, 0.2777, 0.8546], ["Ba", 0.0575, 0.1501, 0.923], ["O", 0.9935, 0.0099, 0.6199], ["O", 0.3886, 0.7134, 0.8602], ["O", 0.1864, 0.3884, 0.8688], ["Ga", 0.1988, 0.5707, 0.8748], ["O", 0.3366, 0.1678, 0.9646], ["O", 0.3423, 0.6739, 0.9655], ["Ga", 0.6579, 0.9898, 0.9471]]}, "structure_after_r2scan": {"lattice_angstrom": [[9.228, 5.328, 0.0], [-9.228, 5.328, 0.0], [0.0, 0.0, 46.794]], "sites_fractional": [["Si", 0.0006, 0.5007, 0.5855], ["Si", 0.162, 0.8283, 0.5868], ["Si", 0.9965, 0.9994, 0.5848], ["Si", 0.1678, 0.3347, 0.5837], ["Si", 0.3339, 0.6668, 0.5843], ["Si", 0.3329, 0.164, 0.5845], ["Si", 0.4995, 0.5018, 0.5847], ["Si", 0.6657, 0.8304, 0.5854], ["Si", 0.5019, 0.9995, 0.5864], ["Si", 0.6679, 0.3353, 0.5858], ["Si", 0.8327, 0.67, 0.5873], ["Si", 0.8331, 0.1692, 0.5862], ["C", 0.1666, 0.6654, 0.5721], ["C", 0.3325, 0.9965, 0.573], ["C", 0.1658, 0.1663, 0.5716], ["C", 0.333, 0.5007, 0.5713], ["C", 0.5002, 0.833, 0.5721], ["C", 0.5001, 0.3337, 0.5726], ["C", 0.6671, 0.6658, 0.5718], ["C", 0.8307, 0.0009, 0.5726], ["C", 0.6664, 0.1677, 0.5725], ["C", 0.8346, 0.5031, 0.573], ["C", 0.9988, 0.8338, 0.5726], ["C", 0.0001, 0.3339, 0.5722], ["Si", 0.1664, 0.6663, 0.5319], ["Si", 0.333, 0.9988, 0.5324], ["Si", 0.1662, 0.1662, 0.5315], ["Si", 0.3332, 0.5003, 0.5313], ["Si", 0.5, 0.8334, 0.5319], ["Si", 0.5005, 0.3335, 0.532], ["Si", 0.6671, 0.6664, 0.5319], ["Si", 0.8325, 0.0002, 0.5321], ["Si", 0.6664, 0.1666, 0.5322], ["Si", 0.8337, 0.501, 0.5323], ["Si", 0.9995, 0.833, 0.5322], ["Si", 0.9997, 0.3333, 0.5318], ["C", 0.1667, 0.5, 0.5185], ["C", 0.3333, 0.8333, 0.5185], ["C", 0.1667, 1.0, 0.5185], ["C", 0.3333, 0.3333, 0.5185], ["C", 0.5, 0.6667, 0.5185], ["C", 0.5, 0.1667, 0.5185], ["C", 0.6667, 0.5, 0.5185], ["C", 0.8333, 0.8333, 0.5185], ["C", 0.6667, 1.0, 0.5185], ["C", 0.8333, 0.3333, 0.5185], ["C", 0.0, 0.6667, 0.5185], ["C", 0.0, 0.1667, 0.5185], ["Si", 0.1667, 0.5, 0.478], ["Si", 0.3333, 0.8333, 0.478], ["Si", 0.1667, 1.0, 0.478], ["Si", 0.3333, 0.3333, 0.478], ["Si", 0.5, 0.6667, 0.478], ["Si", 0.5, 0.1667, 0.478], ["Si", 0.6667, 0.5, 0.478], ["Si", 0.8333, 0.8333, 0.478], ["Si", 0.6667, 1.0, 0.478], ["Si", 0.8333, 0.3333, 0.478], ["Si", 0.0, 0.6667, 0.478], ["Si", 0.0, 0.1667, 0.478], ["C", 0.1667, 0.6667, 0.4645], ["C", 0.3333, 0.0, 0.4645], ["C", 0.1667, 0.1667, 0.4645], ["C", 0.3333, 0.5, 0.4645], ["C", 0.5, 0.8333, 0.4645], ["C", 0.5, 0.3333, 0.4645], ["C", 0.6667, 0.6667, 0.4645], ["C", 0.8333, 0.0, 0.4645], ["C", 0.6667, 0.1667, 0.4645], ["C", 0.8333, 0.5, 0.4645], ["C", 0.0, 0.8333, 0.4645], ["C", 0.0, 0.3333, 0.4645], ["Si", 0.1667, 0.6667, 0.4242], ["Si", 0.3333, 0.0, 0.4242], ["Si", 0.1667, 0.1667, 0.4242], ["Si", 0.3333, 0.5, 0.4242], ["Si", 0.5, 0.8333, 0.4242], ["Si", 0.5, 0.3333, 0.4242], ["Si", 0.6667, 0.6667, 0.4242], ["Si", 0.8333, 0.0, 0.4242], ["Si", 0.6667, 0.1667, 0.4242], ["Si", 0.8333, 0.5, 0.4242], ["Si", 0.0, 0.8333, 0.4242], ["Si", 0.0, 0.3333, 0.4242], ["C", 1.0, 0.5, 0.4109], ["C", 0.1667, 0.8333, 0.4109], ["C", 0.0, 0.0, 0.4109], ["C", 0.1667, 0.3333, 0.4109], ["C", 0.3333, 0.6667, 0.4109], ["C", 0.3333, 0.1667, 0.4109], ["C", 0.5, 0.5, 0.4109], ["C", 0.6667, 0.8333, 0.4109], ["C", 0.5, 1.0, 0.4109], ["C", 0.6667, 0.3333, 0.4109], ["C", 0.8333, 0.6667, 0.4109], ["C", 0.8333, 0.1667, 0.4109], ["Si", 1.0, 0.5, 0.3704], ["Si", 0.1667, 0.8333, 0.3704], ["Si", 0.0, 0.0, 0.3704], ["Si", 0.1667, 0.3333, 0.3704], ["Si", 0.3333, 0.6667, 0.3704], ["Si", 0.3333, 0.1667, 0.3704], ["Si", 0.5, 0.5, 0.3704], ["Si", 0.6667, 0.8333, 0.3704], ["Si", 0.5, 1.0, 0.3704], ["Si", 0.6667, 0.3333, 0.3704], ["Si", 0.8333, 0.6667, 0.3704], ["Si", 0.8333, 0.1667, 0.3704], ["C", 0.1667, 0.6667, 0.3569], ["C", 0.3333, 0.0, 0.3569], ["C", 0.1667, 0.1667, 0.3569], ["C", 0.3333, 0.5, 0.3569], ["C", 0.5, 0.8333, 0.3569], ["C", 0.5, 0.3333, 0.3569], ["C", 0.6667, 0.6667, 0.3569], ["C", 0.8333, 0.0, 0.3569], ["C", 0.6667, 0.1667, 0.3569], ["C", 0.8333, 0.5, 0.3569], ["C", 0.0, 0.8333, 0.3569], ["C", 0.0, 0.3333, 0.3569], ["H", 0.1667, 0.6667, 0.3341], ["H", 0.3333, 0.0, 0.3341], ["H", 0.1667, 0.1667, 0.3341], ["H", 0.3333, 0.5, 0.3341], ["H", 0.5, 0.8333, 0.3341], ["H", 0.5, 0.3333, 0.3341], ["H", 0.6667, 0.6667, 0.3341], ["H", 0.8333, 0.0, 0.3341], ["H", 0.6667, 0.1667, 0.3341], ["H", 0.8333, 0.5, 0.3341], ["H", 0.0, 0.8333, 0.3341], ["H", 0.0, 0.3333, 0.3341], ["Si", 0.0061, 0.5006, 0.998], ["Si", 0.166, 0.8317, 0.9995], ["Si", 0.9987, 0.9976, 0.0009], ["Si", 0.1643, 0.3325, 0.9988], ["Si", 0.3351, 0.6705, 0.9996], ["Si", 0.3297, 0.1642, 0.9994], ["Si", 0.498, 0.4988, 0.0075], ["Si", 0.6664, 0.8353, 0.0005], ["Si", 0.5002, 0.0002, 0.0011], ["Si", 0.6692, 0.3348, 0.9999], ["Si", 0.8363, 0.6658, 0.9995], ["Si", 0.8325, 0.1654, 0.9987], ["C", 0.1684, 0.6673, 0.0134], ["C", 0.3333, 1.0, 0.0131], ["C", 0.1665, 0.1674, 0.0129], ["C", 0.3316, 0.4999, 0.0134], ["C", 0.5006, 0.8345, 0.0139], ["C", 0.4992, 0.3319, 0.0134], ["C", 0.6673, 0.6666, 0.0128], ["C", 0.8331, 0.0002, 0.0136], ["C", 0.6674, 0.1675, 0.0134], ["C", 0.836, 0.4999, 0.0124], ["C", 0.9995, 0.8316, 0.0141], ["C", 0.9988, 0.3312, 0.0128], ["Si", 0.1667, 0.667, 0.0534], ["Si", 0.3328, 0.9994, 0.0536], ["Si", 0.1663, 0.1666, 0.0534], ["Si", 0.332, 0.4997, 0.0544], ["Si", 0.4997, 0.8341, 0.0539], ["Si", 0.4996, 0.3323, 0.0545], ["Si", 0.6675, 0.6673, 0.0544], ["Si", 0.8333, 0.0008, 0.0537], ["Si", 0.6677, 0.1671, 0.0536], ["Si", 0.8349, 0.5, 0.0531], ["Si", 0.0002, 0.8325, 0.0538], ["Si", 0.9991, 0.3322, 0.0531], ["C", 0.1667, 0.5, 0.0671], ["C", 0.3333, 0.8333, 0.0671], ["C", 0.1667, 1.0, 0.0671], ["C", 0.3333, 0.3333, 0.0671], ["C", 0.5, 0.6667, 0.0671], ["C", 0.5, 0.1667, 0.0671], ["C", 0.6667, 0.5, 0.0671], ["C", 0.8333, 0.8333, 0.0671], ["C", 0.6667, 1.0, 0.0671], ["C", 0.8333, 0.3333, 0.0671], ["C", 0.0, 0.6667, 0.0671], ["C", 0.0, 0.1667, 0.0671], ["Si", 0.1667, 0.5, 0.1076], ["Si", 0.3333, 0.8333, 0.1076], ["Si", 0.1667, 1.0, 0.1076], ["Si", 0.3333, 0.3333, 0.1076], ["Si", 0.5, 0.6667, 0.1076], ["Si", 0.5, 0.1667, 0.1076], ["Si", 0.6667, 0.5, 0.1076], ["Si", 0.8333, 0.8333, 0.1076], ["Si", 0.6667, 1.0, 0.1076], ["Si", 0.8333, 0.3333, 0.1076], ["Si", 0.0, 0.6667, 0.1076], ["Si", 0.0, 0.1667, 0.1076], ["C", 0.1667, 0.6667, 0.1211], ["C", 0.3333, 0.0, 0.1211], ["C", 0.1667, 0.1667, 0.1211], ["C", 0.3333, 0.5, 0.1211], ["C", 0.5, 0.8333, 0.1211], ["C", 0.5, 0.3333, 0.1211], ["C", 0.6667, 0.6667, 0.1211], ["C", 0.8333, 0.0, 0.1211], ["C", 0.6667, 0.1667, 0.1211], ["C", 0.8333, 0.5, 0.1211], ["C", 0.0, 0.8333, 0.1211], ["C", 0.0, 0.3333, 0.1211], ["Si", 0.1667, 0.6667, 0.1614], ["Si", 0.3333, 0.0, 0.1614], ["Si", 0.1667, 0.1667, 0.1614], ["Si", 0.3333, 0.5, 0.1614], ["Si", 0.5, 0.8333, 0.1614], ["Si", 0.5, 0.3333, 0.1614], ["Si", 0.6667, 0.6667, 0.1614], ["Si", 0.8333, 0.0, 0.1614], ["Si", 0.6667, 0.1667, 0.1614], ["Si", 0.8333, 0.5, 0.1614], ["Si", 0.0, 0.8333, 0.1614], ["Si", 0.0, 0.3333, 0.1614], ["C", 1.0, 0.5, 0.1748], ["C", 0.1667, 0.8333, 0.1748], ["C", 0.0, 0.0, 0.1748], ["C", 0.1667, 0.3333, 0.1748], ["C", 0.3333, 0.6667, 0.1748], ["C", 0.3333, 0.1667, 0.1748], ["C", 0.5, 0.5, 0.1748], ["C", 0.6667, 0.8333, 0.1748], ["C", 0.5, 1.0, 0.1748], ["C", 0.6667, 0.3333, 0.1748], ["C", 0.8333, 0.6667, 0.1748], ["C", 0.8333, 0.1667, 0.1748], ["Si", 1.0, 0.5, 0.2152], ["Si", 0.1667, 0.8333, 0.2152], ["Si", 0.0, 0.0, 0.2152], ["Si", 0.1667, 0.3333, 0.2152], ["Si", 0.3333, 0.6667, 0.2152], ["Si", 0.3333, 0.1667, 0.2152], ["Si", 0.5, 0.5, 0.2152], ["Si", 0.6667, 0.8333, 0.2152], ["Si", 0.5, 1.0, 0.2152], ["Si", 0.6667, 0.3333, 0.2152], ["Si", 0.8333, 0.6667, 0.2152], ["Si", 0.8333, 0.1667, 0.2152], ["C", 0.1667, 0.6667, 0.2287], ["C", 0.3333, 0.0, 0.2287], ["C", 0.1667, 0.1667, 0.2287], ["C", 0.3333, 0.5, 0.2287], ["C", 0.5, 0.8333, 0.2287], ["C", 0.5, 0.3333, 0.2287], ["C", 0.6667, 0.6667, 0.2287], ["C", 0.8333, 0.0, 0.2287], ["C", 0.6667, 0.1667, 0.2287], ["C", 0.8333, 0.5, 0.2287], ["C", 0.0, 0.8333, 0.2287], ["C", 0.0, 0.3333, 0.2287], ["H", 0.1667, 0.6667, 0.2516], ["H", 0.3333, 0.0, 0.2516], ["H", 0.1667, 0.1667, 0.2516], ["H", 0.3333, 0.5, 0.2516], ["H", 0.5, 0.8333, 0.2516], ["H", 0.5, 0.3333, 0.2516], ["H", 0.6667, 0.6667, 0.2516], ["H", 0.8333, 0.0, 0.2516], ["H", 0.6667, 0.1667, 0.2516], ["H", 0.8333, 0.5, 0.2516], ["H", 0.0, 0.8333, 0.2516], ["H", 0.0, 0.3333, 0.2516], ["O", 0.8317, 0.824, 0.7891], ["Ba", 0.4891, 0.2581, 0.6634], ["O", 0.304, 0.8286, 0.6639], ["Ba", 0.8524, 0.3861, 0.9218], ["O", 0.1158, 0.6229, 0.8516], ["O", 0.1851, 0.5272, 0.6659], ["O", 0.3183, 0.8588, 0.8173], ["O", 0.8236, 0.1059, 0.7167], ["O", 0.2936, 0.0427, 0.7039], ["O", 0.9709, 0.8693, 0.9133], ["O", 0.3344, 0.6621, 0.6204], ["O", 0.0243, 0.5001, 0.9641], ["O", 0.9941, 0.6813, 0.8055], ["O", 0.5149, 0.5225, 0.8672], ["Ga", 0.8976, 0.2504, 0.7974], ["O", 0.7458, 0.5853, 0.8349], ["O", 0.3186, 0.2168, 0.8953], ["Ga", 0.213, 0.5325, 0.7049], ["O", 0.4878, 0.5096, 0.6196], ["Ba", 0.6047, 0.9214, 0.7525], ["O", 0.8378, 0.6735, 0.9647], ["O", 0.1927, 0.6054, 0.7806], ["O", 0.0068, 0.2484, 0.7689], ["O", 0.5871, 0.0305, 0.8523], ["O", 0.659, 0.9302, 0.9108], ["Ga", 0.8338, 0.9501, 0.8186], ["Ga", 0.3302, 0.0014, 0.7902], ["O", 0.5445, 0.0101, 0.7012], ["O", 0.9985, 0.0495, 0.8401], ["Ga", 0.3338, 0.3022, 0.7276], ["O", 0.8405, 0.1879, 0.6213], ["O", 0.6627, 0.8383, 0.9659], ["Ba", 0.8068, 0.0095, 0.663], ["Ga", 0.5661, 0.2967, 0.7631], ["O", 0.6908, 0.2634, 0.7423], ["O", 0.6546, 0.3283, 0.9652], ["Ga", 0.3466, 0.9056, 0.7001], ["O", 0.0423, 0.3409, 0.8235], ["O", 0.5276, 0.6443, 0.8037], ["Ga", 0.2012, 0.7349, 0.7532], ["O", 0.5566, 0.1667, 0.9136], ["O", 0.6777, 0.3406, 0.6208], ["O", 0.525, 0.387, 0.7138], ["O", 0.3083, 0.9513, 0.875], ["Ga", 0.1311, 0.0467, 0.6951], ["O", 0.1397, 0.7996, 0.6206], ["Ga", 0.5467, 0.6746, 0.8426], ["Ga", 0.0039, 0.8311, 0.9486], ["Ba", 0.2633, 0.4016, 0.7906], ["O", 0.714, 0.6443, 0.6766], ["O", 0.9997, 0.4953, 0.6214], ["Ba", 0.0125, 0.8067, 0.8644], ["O", 0.337, 0.4836, 0.7242], ["O", 0.1962, 0.2041, 0.6704], ["O", 0.8188, 0.6776, 0.6222], ["O", 0.9843, 0.6325, 0.6706], ["O", 0.8876, 0.1741, 0.8807], ["O", 0.3747, 0.5026, 0.9221], ["Ga", 0.3933, 0.8746, 0.8533], ["Ga", 0.6213, 0.1849, 0.8281], ["Ga", 0.0014, 0.2394, 0.7305], ["O", 0.1595, 0.8346, 0.965], ["Ga", 0.6028, 0.6583, 0.6467], ["Ga", 0.4947, 0.169, 0.9488], ["O", 0.7129, 0.8514, 0.8514], ["Ga", 0.5382, 0.5686, 0.7059], ["Ga", 0.9021, 0.7348, 0.6583], ["O", 0.9981, 0.9882, 0.9665], ["O", 0.1337, 0.1704, 0.7249], ["O", 0.1796, 0.3341, 0.6196], ["O", 0.6289, 0.6865, 0.739], ["O", 0.7899, 0.3357, 0.8115], ["Ga", 0.0286, 0.2261, 0.8529], ["Ga", 0.659, 0.4674, 0.865], ["O", 0.8183, 0.1516, 0.9632], ["Ga", 0.2262, 0.5198, 0.9426], ["Ba", 0.6618, 0.679, 0.9226], ["Ga", 0.0107, 0.8336, 0.7807], ["O", 0.6615, 0.821, 0.6201], ["O", 0.1709, 0.3445, 0.9642], ["Ga", 0.6567, 0.6508, 0.7762], ["O", 0.2706, 0.7203, 0.7181], ["O", 0.4385, 0.5002, 0.67], ["Ga", 0.1618, 0.1572, 0.634], ["O", 0.16, 0.9957, 0.7948], ["O", 0.0325, 0.4168, 0.7191], ["Ga", 0.3053, 0.4891, 0.6435], ["O", 0.509, 0.0086, 0.9651], ["O", 0.5122, 0.161, 0.796], ["O", 0.3872, 0.2771, 0.7637], ["O", 0.9716, 0.9055, 0.6781], ["Ga", 0.358, 0.4006, 0.8903], ["O", 0.358, 0.9181, 0.7587], ["O", 0.5513, 0.7814, 0.6683], ["Ga", 0.4306, 0.1398, 0.8846], ["Ga", 0.1587, 0.6674, 0.8141], ["Ga", 0.7177, 0.0038, 0.8752], ["Ga", 0.456, 0.8371, 0.6439], ["Ga", 0.8333, 0.3422, 0.6391], ["O", 0.7577, 0.0583, 0.8037], ["Ga", 0.137, 0.6654, 0.6477], ["O", 0.6975, 0.4973, 0.7754], ["O", 0.0367, 0.7522, 0.7486], ["O", 0.7648, 0.2979, 0.6758], ["Ga", 0.8136, 0.519, 0.8072], ["Ga", 0.7055, 0.1832, 0.7083], ["O", 0.5122, 0.9955, 0.6213], ["Ba", 0.8506, 0.5362, 0.7172], ["O", 0.3225, 0.1612, 0.6193], ["O", 0.1349, 0.5335, 0.9102], ["O", 0.7699, 0.5388, 0.8957], ["O", 0.5608, 0.27, 0.856], ["Ba", 0.0717, 0.1477, 0.9233], ["O", 0.9963, 0.0111, 0.6199], ["O", 0.3993, 0.7036, 0.86], ["O", 0.2014, 0.3787, 0.8687], ["Ga", 0.208, 0.5581, 0.8746], ["O", 0.3388, 0.1678, 0.9645], ["O", 0.3454, 0.6711, 0.9655], ["Ga", 0.6587, 0.9881, 0.9469]]}, "definitions": "The barrier for holes is the channel's valence edge less the insulator's, and that for electrons is the insulator's conduction edge less the channel's. By our own rule, the glass's valence edge passes over one filled level for every 20 anions, which in oxides usually puts it 0.2 to 0.7 eV under the highest, and with nitrogen can put it further. Its conduction edge passes over up to as many empty levels that are spread over fewer than ten atoms.", "run_times": ["r²SCAN and HSE06 on the channel's crystal (8 atoms): 8 s on 16 vCPUs (Intel Xeon).", "melt, quench and vibrations of the glass with PET-MAD, 6 runs (120 atoms): 3,152 to 3,788 s each on 4 vCPUs (AMD EPYC).", "r²SCAN relaxation of the glass in the DFT code, 6 runs (120 atoms): 149 to 359 s each on 16 vCPUs (AMD EPYC, Intel Xeon).", "levels of the glass in the DFT code, once with HSE06 and twice with dielectric-dependent PBE0, 6 runs (120 atoms): 638 to 906 s each on 16 vCPUs (AMD EPYC, Intel Xeon).", "melt and quench of the insulator on the channel with PET-MAD, 10 runs (288 atoms): 1,156 to 4,419 s each on 16 vCPUs (AMD EPYC).", "r²SCAN relaxation of the stack in the DFT code, 10 runs (384 atoms): 206 to 822 s each on 16 vCPUs (Intel Xeon)."]}